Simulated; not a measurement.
{"material": "amorphous Mg₀.₈Al₀.₂O₀.₆₇N₀.₂₉ on GaN", "family": "amorphous insulators on GaN and silicon carbide", "design": {"channel": "GaN", "host": "Mg", "guest": "Al", "share": 0.2, "nitrogen": 0.3}, "what": "one periodic stack of amorphous Mg₀.₈Al₀.₂O₀.₆₇N₀.₂₉ and GaN(0001), with two interfaces", "formula": "Al15Ga120Mg59H18N143O56", "method": "Quenched from the melt with the learned potential PET-MAD, and partly relaxed in r²SCAN with the channel's inner planes held. The barriers use this stack's line-up, HSE06 edges for the channel, and dielectric-dependent PBE0 edges for the vibrating glass. The channel is two mirrored halves, whose backs are capped with hydrogen and face each other across a gap.", "check_against_measurements": {"summary": "Barriers for holes were compared with 18 photoemission values from three groups, mostly of simple oxides on GaN. A change of insulator within one group's values was 0.63 eV off, against 1.03 eV for predicting no change, but among the metal oxides alone it was hardly better than predicting no change. Barriers for electrons failed the same check (1.6 eV off, no better than no change), and oxynitrides, the interface's own dipole and the other properties are unchecked.", "properties": {"barrier for holes": {"bar": "missed, with an error in a change of 0.63 eV, where 0.5 was allowed and predicting no change gives 1.03", "least_change_taken_as_resolved": "0.65 eV"}}, "failed": {"barrier for electrons": "an error in a change of 1.63 eV, against a bar of 0.50 and 1.60 for predicting no change"}}, "known_limit": "Against 12 measured cases on GaN and SiC, ten of this method's conduction edges were within about 0.8 eV, as often high as low. MgO's was about 3 eV too low, and that of an oxide of Al and Ti 1.5 eV too high. So a change in the barrier for electrons between insulators was no better than predicting none.", "caveats": ["By our own rule, a cell is partly crystallised if its cations' strongest Bragg peak is over half a perfect crystal's. Glassy ones have 0.15 to 0.4 of it, and some lie between.", "The hybrid's gaps of these glasses can miss those of real films by about 2 eV either way. Silica's is 9.9 eV against a measured 8.9 (Afanas'ev and Stesmans, 2000), and MgO's barriers on GaN are 2.3 eV for holes and 0.1 for electrons, against a measured 1.2 and 2.8 (Supardan and colleagues, 2019)."], "why_null": "On GaN, this method put the conduction edge about 3 eV too low for MgO, and 1.5 eV too high for an oxide of Al and Ti, so it gives no barrier for electrons for insulators like those.", "against_photoemission": "This very pair wasn't compared. In the check's MgO on GaN, the insulator's conduction edge over the channel's valence edge is 2.91 eV below one group's measured value, and the barrier for holes is 1.12 eV above one group's measured value. Nitrogen moves the valence edge, and this design may miss by another amount.", "quench_ps": 13.8, "partly_crystallised": false, "strongest_bragg_peak_of_the_cations": 0.405, "barriers_ev": {"electrons": null, "holes": 0.635}, "r2scan_gap_at_one_k_point_ev": 1.983, "largest_force_left_ev_angstrom": 0.043, "structure_from_learned_potential": {"lattice_angstrom": [[9.567, 5.524, 0.0], [-9.567, 5.524, 0.0], [0.0, 0.0, 47.743]], "sites_fractional": [["Ga", 0.0064, 0.5026, 0.5922], ["Ga", 0.17, 0.8317, 0.5863], ["Ga", 0.003, 0.0039, 0.5877], ["Ga", 0.1684, 0.3362, 0.5888], ["Ga", 0.3384, 0.665, 0.5865], ["Ga", 0.337, 0.1664, 0.5866], ["Ga", 0.5049, 0.499, 0.5858], ["Ga", 0.6707, 0.8335, 0.5858], ["Ga", 0.5026, 0.9986, 0.5859], ["Ga", 0.6688, 0.3248, 0.5915], ["Ga", 0.8339, 0.6655, 0.5881], ["Ga", 0.8409, 0.1717, 0.5892], ["N", 0.1671, 0.6645, 0.5741], ["N", 0.335, 0.9986, 0.5737], ["N", 0.1697, 0.1673, 0.5742], ["N", 0.338, 0.4971, 0.5732], ["N", 0.5054, 0.8341, 0.573], ["N", 0.5065, 0.3319, 0.5747], ["N", 0.6712, 0.6667, 0.5736], ["N", 0.8371, 0.0022, 0.5743], ["N", 0.6707, 0.1652, 0.5741], ["N", 0.8357, 0.4984, 0.5771], ["N", 0.001, 0.8332, 0.5754], ["N", 0.0031, 0.339, 0.5745], ["Ga", 0.1656, 0.6649, 0.5335], ["Ga", 0.3335, 0.9998, 0.5328], ["Ga", 0.167, 0.1675, 0.5335], ["Ga", 0.3332, 0.499, 0.533], ["Ga", 0.5004, 0.8333, 0.5327], ["Ga", 0.5017, 0.333, 0.5336], ["Ga", 0.6674, 0.6666, 0.5327], ["Ga", 0.8341, 0.0014, 0.5334], ["Ga", 0.668, 0.1674, 0.5336], ["Ga", 0.8341, 0.4988, 0.5349], ["Ga", 0.9998, 0.8334, 0.5336], ["Ga", 0.0005, 0.3347, 0.534], ["N", 0.0, 0.5, 0.5199], ["N", 0.1667, 0.8333, 0.5199], ["N", 0.0, 0.0, 0.5199], ["N", 0.1667, 0.3333, 0.5199], ["N", 0.3333, 0.6667, 0.5199], ["N", 0.3333, 0.1667, 0.5199], ["N", 0.5, 0.5, 0.5199], ["N", 0.6667, 0.8333, 0.5199], ["N", 0.5, 0.0, 0.5199], ["N", 0.6667, 0.3333, 0.5199], ["N", 0.8333, 0.6667, 0.5199], ["N", 0.8333, 0.1667, 0.5199], ["Ga", 0.0, 0.5, 0.4789], ["Ga", 0.1667, 0.8333, 0.4789], ["Ga", 0.0, 0.0, 0.4789], ["Ga", 0.1667, 0.3333, 0.4789], ["Ga", 0.3333, 0.6667, 0.4789], ["Ga", 0.3333, 0.1667, 0.4789], ["Ga", 0.5, 0.5, 0.4789], ["Ga", 0.6667, 0.8333, 0.4789], ["Ga", 0.5, 0.0, 0.4789], ["Ga", 0.6667, 0.3333, 0.4789], ["Ga", 0.8333, 0.6667, 0.4789], ["Ga", 0.8333, 0.1667, 0.4789], ["N", 0.1667, 0.6667, 0.4655], ["N", 0.3333, 1.0, 0.4655], ["N", 0.1667, 0.1667, 0.4655], ["N", 0.3333, 0.5, 0.4655], ["N", 0.5, 0.8333, 0.4655], ["N", 0.5, 0.3333, 0.4655], ["N", 0.6667, 0.6667, 0.4655], ["N", 0.8333, 1.0, 0.4655], ["N", 0.6667, 0.1667, 0.4655], ["N", 0.8333, 0.5, 0.4655], ["N", 0.0, 0.8333, 0.4655], ["N", 1.0, 0.3333, 0.4655], ["Ga", 0.1667, 0.6667, 0.4245], ["Ga", 0.3333, 1.0, 0.4245], ["Ga", 0.1667, 0.1667, 0.4245], ["Ga", 0.3333, 0.5, 0.4245], ["Ga", 0.5, 0.8333, 0.4245], ["Ga", 0.5, 0.3333, 0.4245], ["Ga", 0.6667, 0.6667, 0.4245], ["Ga", 0.8333, 1.0, 0.4245], ["Ga", 0.6667, 0.1667, 0.4245], ["Ga", 0.8333, 0.5, 0.4245], ["Ga", 0.0, 0.8333, 0.4245], ["Ga", 1.0, 0.3333, 0.4245], ["N", 0.0, 0.5, 0.4111], ["N", 0.1667, 0.8333, 0.4111], ["N", 0.0, 0.0, 0.4111], ["N", 0.1667, 0.3333, 0.4111], ["N", 0.3333, 0.6667, 0.4111], ["N", 0.3333, 0.1667, 0.4111], ["N", 0.5, 0.5, 0.4111], ["N", 0.6667, 0.8333, 0.4111], ["N", 0.5, 0.0, 0.4111], ["N", 0.6667, 0.3333, 0.4111], ["N", 0.8333, 0.6667, 0.4111], ["N", 0.8333, 0.1667, 0.4111], ["Ga", 0.0, 0.5, 0.3701], ["Ga", 0.1667, 0.8333, 0.3701], ["Ga", 0.0, 0.0, 0.3701], ["Ga", 0.1667, 0.3333, 0.3701], ["Ga", 0.3333, 0.6667, 0.3701], ["Ga", 0.3333, 0.1667, 0.3701], ["Ga", 0.5, 0.5, 0.3701], ["Ga", 0.6667, 0.8333, 0.3701], ["Ga", 0.5, 0.0, 0.3701], ["Ga", 0.6667, 0.3333, 0.3701], ["Ga", 0.8333, 0.6667, 0.3701], ["Ga", 0.8333, 0.1667, 0.3701], ["N", 0.1667, 0.6667, 0.3567], ["N", 0.3333, 1.0, 0.3567], ["N", 0.1667, 0.1667, 0.3567], ["N", 0.3333, 0.5, 0.3567], ["N", 0.5, 0.8333, 0.3567], ["N", 0.5, 0.3333, 0.3567], ["N", 0.6667, 0.6667, 0.3567], ["N", 0.8333, 1.0, 0.3567], ["N", 0.6667, 0.1667, 0.3567], ["N", 0.8333, 0.5, 0.3567], ["N", 0.0, 0.8333, 0.3567], ["N", 1.0, 0.3333, 0.3567], ["H", 0.3333, 1.0, 0.3353], ["H", 0.1667, 0.1667, 0.3353], ["H", 0.3333, 0.5, 0.3353], ["H", 0.5, 0.8333, 0.3353], ["H", 0.6667, 0.6667, 0.3353], ["H", 0.6667, 0.1667, 0.3353], ["H", 0.8333, 0.5, 0.3353], ["H", 0.0, 0.8333, 0.3353], ["H", 1.0, 0.3333, 0.3353], ["Ga", 0.9988, 0.4987, 0.0003], ["Ga", 0.1652, 0.8332, 0.0023], ["Ga", 0.9986, 0.9989, 0.0011], ["Ga", 0.1628, 0.3302, 0.9997], ["Ga", 0.336, 0.6652, 0.0013], ["Ga", 0.3293, 0.1685, 0.9984], ["Ga", 0.5005, 0.4986, 0.9964], ["Ga", 0.6672, 0.8303, 0.0001], ["Ga", 0.498, 0.0013, 0.0001], ["Ga", 0.6683, 0.3354, 0.0], ["Ga", 0.8334, 0.6666, 0.9994], ["Ga", 0.8307, 0.1631, 0.999], ["N", 0.1685, 0.6662, 0.0132], ["N", 0.3328, 0.001, 0.0135], ["N", 0.1622, 0.1653, 0.0137], ["N", 0.3317, 0.4964, 0.0126], ["N", 0.5017, 0.8346, 0.0129], ["N", 0.4967, 0.3337, 0.0132], ["N", 0.6659, 0.6648, 0.0129], ["N", 0.8317, 0.996, 0.0134], ["N", 0.6654, 0.1634, 0.0138], ["N", 0.8371, 0.5046, 0.0141], ["N", 0.9983, 0.8335, 0.0137], ["N", 0.9976, 0.3315, 0.0134], ["Ga", 0.1667, 0.6661, 0.0545], ["Ga", 0.3342, 0.0013, 0.0544], ["Ga", 0.1668, 0.1668, 0.0544], ["Ga", 0.3338, 0.4988, 0.0538], ["Ga", 0.5008, 0.8342, 0.0544], ["Ga", 0.4996, 0.3337, 0.0536], ["Ga", 0.6661, 0.6655, 0.0539], ["Ga", 0.8331, 0.9997, 0.0544], ["Ga", 0.6668, 0.1666, 0.0542], ["Ga", 0.8336, 0.5005, 0.0544], ["Ga", 0.999, 0.833, 0.0547], ["Ga", 0.9997, 0.3329, 0.0542], ["N", 0.0, 0.5, 0.0678], ["N", 0.1667, 0.8333, 0.0678], ["N", 0.0, 0.0, 0.0678], ["N", 0.1667, 0.3333, 0.0678], ["N", 0.3333, 0.6667, 0.0678], ["N", 0.3333, 0.1667, 0.0678], ["N", 0.5, 0.5, 0.0678], ["N", 0.6667, 0.8333, 0.0678], ["N", 0.5, 0.0, 0.0678], ["N", 0.6667, 0.3333, 0.0678], ["N", 0.8333, 0.6667, 0.0678], ["N", 0.8333, 0.1667, 0.0678], ["Ga", 0.0, 0.5, 0.1088], ["Ga", 0.1667, 0.8333, 0.1088], ["Ga", 0.0, 0.0, 0.1088], ["Ga", 0.1667, 0.3333, 0.1088], ["Ga", 0.3333, 0.6667, 0.1088], ["Ga", 0.3333, 0.1667, 0.1088], ["Ga", 0.5, 0.5, 0.1088], ["Ga", 0.6667, 0.8333, 0.1088], ["Ga", 0.5, 0.0, 0.1088], ["Ga", 0.6667, 0.3333, 0.1088], ["Ga", 0.8333, 0.6667, 0.1088], ["Ga", 0.8333, 0.1667, 0.1088], ["N", 0.1667, 0.6667, 0.1222], ["N", 0.3333, 1.0, 0.1222], ["N", 0.1667, 0.1667, 0.1222], ["N", 0.3333, 0.5, 0.1222], ["N", 0.5, 0.8333, 0.1222], ["N", 0.5, 0.3333, 0.1222], ["N", 0.6667, 0.6667, 0.1222], ["N", 0.8333, 1.0, 0.1222], ["N", 0.6667, 0.1667, 0.1222], ["N", 0.8333, 0.5, 0.1222], ["N", 0.0, 0.8333, 0.1222], ["N", 1.0, 0.3333, 0.1222], ["Ga", 0.1667, 0.6667, 0.1632], ["Ga", 0.3333, 1.0, 0.1632], ["Ga", 0.1667, 0.1667, 0.1632], ["Ga", 0.3333, 0.5, 0.1632], ["Ga", 0.5, 0.8333, 0.1632], ["Ga", 0.5, 0.3333, 0.1632], ["Ga", 0.6667, 0.6667, 0.1632], ["Ga", 0.8333, 1.0, 0.1632], ["Ga", 0.6667, 0.1667, 0.1632], ["Ga", 0.8333, 0.5, 0.1632], ["Ga", 0.0, 0.8333, 0.1632], ["Ga", 1.0, 0.3333, 0.1632], ["N", 0.0, 0.5, 0.1766], ["N", 0.1667, 0.8333, 0.1766], ["N", 0.0, 0.0, 0.1766], ["N", 0.1667, 0.3333, 0.1766], ["N", 0.3333, 0.6667, 0.1766], ["N", 0.3333, 0.1667, 0.1766], ["N", 0.5, 0.5, 0.1766], ["N", 0.6667, 0.8333, 0.1766], ["N", 0.5, 0.0, 0.1766], ["N", 0.6667, 0.3333, 0.1766], ["N", 0.8333, 0.6667, 0.1766], ["N", 0.8333, 0.1667, 0.1766], ["Ga", 0.0, 0.5, 0.2176], ["Ga", 0.1667, 0.8333, 0.2176], ["Ga", 0.0, 0.0, 0.2176], ["Ga", 0.1667, 0.3333, 0.2176], ["Ga", 0.3333, 0.6667, 0.2176], ["Ga", 0.3333, 0.1667, 0.2176], ["Ga", 0.5, 0.5, 0.2176], ["Ga", 0.6667, 0.8333, 0.2176], ["Ga", 0.5, 0.0, 0.2176], ["Ga", 0.6667, 0.3333, 0.2176], ["Ga", 0.8333, 0.6667, 0.2176], ["Ga", 0.8333, 0.1667, 0.2176], ["N", 0.1667, 0.6667, 0.231], ["N", 0.3333, 1.0, 0.231], ["N", 0.1667, 0.1667, 0.231], ["N", 0.3333, 0.5, 0.231], ["N", 0.5, 0.8333, 0.231], ["N", 0.5, 0.3333, 0.231], ["N", 0.6667, 0.6667, 0.231], ["N", 0.8333, 1.0, 0.231], ["N", 0.6667, 0.1667, 0.231], ["N", 0.8333, 0.5, 0.231], ["N", 0.0, 0.8333, 0.231], ["N", 1.0, 0.3333, 0.231], ["H", 0.3333, 1.0, 0.2524], ["H", 0.1667, 0.1667, 0.2524], ["H", 0.3333, 0.5, 0.2524], ["H", 0.5, 0.8333, 0.2524], ["H", 0.6667, 0.6667, 0.2524], ["H", 0.6667, 0.1667, 0.2524], ["H", 0.8333, 0.5, 0.2524], ["H", 0.0, 0.8333, 0.2524], ["H", 1.0, 0.3333, 0.2524], ["O", 0.2715, 0.4682, 0.9123], ["Al", 0.297, 0.1904, 0.8504], ["Mg", 0.8401, 0.1772, 0.8864], ["N", 0.8727, 0.0877, 0.7491], ["O", 0.5314, 0.0738, 0.7616], ["O", 0.1564, 0.9684, 0.6731], ["Mg", 0.9757, 0.0983, 0.818], ["Mg", 0.3481, 0.3493, 0.9375], ["O", 0.129, 0.0724, 0.8365], ["O", 0.65, 0.0013, 0.6671], ["Mg", 0.7627, 0.7524, 0.8172], ["O", 0.3484, 0.8321, 0.8704], ["O", 0.8162, 0.3077, 0.9079], ["Mg", 0.9253, 0.2567, 0.7209], ["Mg", 0.9387, 0.2489, 0.7788], ["Mg", 0.6247, 0.2767, 0.7566], ["Mg", 0.8056, 0.651, 0.6995], ["Mg", 0.0887, 0.5922, 0.7841], ["Mg", 0.5893, 0.1108, 0.8006], ["O", 0.0242, 0.6654, 0.8693], ["Mg", 0.3089, 0.1462, 0.696], ["O", 0.1529, 0.834, 0.963], ["O", 0.18, 0.6719, 0.918], ["O", 0.8154, 0.5525, 0.9098], ["Mg", 0.2353, 0.4993, 0.7541], ["Mg", 0.837, 0.3262, 0.9476], ["O", 0.5427, 0.8577, 0.7187], ["Mg", 0.3462, 0.1347, 0.8986], ["Mg", 0.2786, 0.2992, 0.7987], ["O", 0.7701, 0.3373, 0.7259], ["O", 0.6687, 0.6325, 0.7844], ["O", 0.8397, 0.8401, 0.6761], ["Mg", 0.3879, 0.6808, 0.7008], ["O", 0.3783, 0.4557, 0.7711], ["Mg", 0.0075, 0.8451, 0.6431], ["O", 0.4686, 0.1258, 0.6806], ["Mg", 0.5649, 0.51, 0.7522], ["Al", 0.4894, 0.9974, 0.8608], ["O", 0.4979, 0.297, 0.9158], ["Mg", 0.4765, 0.6562, 0.7839], ["O", 0.722, 0.374, 0.8578], ["Mg", 0.1117, 0.9564, 0.8037], ["Mg", 0.0784, 0.5396, 0.6863], ["O", 0.8374, 0.8445, 0.8948], ["Mg", 0.9344, 0.4702, 0.8844], ["Mg", 0.0386, 0.7809, 0.7432], ["O", 0.0026, 0.0047, 0.6273], ["N", 0.8443, 0.1757, 0.629], ["Mg", 0.8302, 0.8298, 0.9392], ["Mg", 0.6542, 0.9958, 0.946], ["O", 0.6607, 0.8271, 0.9589], ["Mg", 0.5086, 0.8265, 0.6431], ["Mg", 0.9934, 0.6528, 0.941], ["O", 0.9257, 0.6085, 0.7666], ["O", 0.665, 0.4864, 0.6756], ["Mg", 0.1832, 0.8056, 0.8897], ["Mg", 0.1777, 0.5101, 0.9427], ["N", 0.6619, 0.3021, 0.6314], ["Mg", 0.3086, 0.8179, 0.9458], ["Mg", 0.1412, 0.3194, 0.8892], ["Mg", 0.0109, 0.9736, 0.6976], ["O", 0.658, 0.6533, 0.7228], ["Mg", 0.4993, 0.1885, 0.9494], ["O", 0.6275, 0.7765, 0.8399], ["O", 0.333, 0.3217, 0.6719], ["Al", 0.0035, 0.6593, 0.8332], ["Al", 0.6607, 0.6661, 0.6433], ["N", 0.3437, 0.6689, 0.6247], ["N", 0.421, 0.3593, 0.8332], ["Mg", 0.3369, 0.0024, 0.645], ["O", 0.9851, 0.1488, 0.9089], ["O", 0.8228, 0.6695, 0.6296], ["O", 0.1464, 0.316, 0.9596], ["N", 0.1997, 0.1188, 0.7724], ["N", 0.6797, 0.3404, 0.9621], ["O", 0.5169, 0.7401, 0.9101], ["Mg", 0.3464, 0.501, 0.6401], ["O", 0.5028, 0.9978, 0.6254], ["Mg", 0.8541, 0.6831, 0.879], ["O", 0.141, 0.7845, 0.8124], ["Mg", 0.046, 0.0198, 0.8906], ["N", 0.2824, 0.7502, 0.676], ["Mg", 0.7711, 0.5305, 0.7959], ["N", 0.1661, 0.9521, 0.9102], ["Al", 0.0421, 0.075, 0.7477], ["O", 0.8435, 0.6822, 0.96], ["O", 0.338, 0.1614, 0.6257], ["Mg", 0.1219, 0.4364, 0.8329], ["Al", 0.5004, 0.6719, 0.9446], ["N", 0.3072, 0.1555, 0.9593], ["O", 0.0004, 0.3421, 0.8658], ["O", 0.6478, 0.0201, 0.8784], ["N", 0.8367, 0.149, 0.9597], ["O", 0.009, 0.5005, 0.961], ["O", 0.0985, 0.2951, 0.8058], ["O", 0.6757, 0.8197, 0.6254], ["Mg", 0.6693, 0.348, 0.897], ["O", 0.5383, 0.6672, 0.6705], ["Al", 0.655, 0.9306, 0.8175], ["Mg", 0.6171, 0.3115, 0.6996], ["O", 0.4844, 0.9929, 0.9587], ["Mg", 0.6754, 0.5006, 0.9437], ["Mg", 0.4965, 0.9699, 0.6935], ["Mg", 0.5003, 0.329, 0.6444], ["Al", 0.2036, 0.6855, 0.6394], ["Mg", 0.4966, 0.4957, 0.6965], ["O", 0.2309, 0.913, 0.7308], ["Mg", 0.7927, 0.8433, 0.7639], ["Mg", 0.172, 0.8198, 0.6958], ["N", 0.6558, 0.3183, 0.8016], ["Mg", 0.8176, 0.3155, 0.8294], ["N", 0.7887, 0.1194, 0.8153], ["N", 0.0324, 0.3362, 0.6828], ["O", 0.6246, 0.8529, 0.7831], ["Mg", 0.8258, 0.9932, 0.6444], ["O", 0.3508, 0.6742, 0.9613], ["Mg", 0.3251, 0.651, 0.891], ["Mg", 0.4516, 0.5469, 0.8444], ["N", 0.1634, 0.336, 0.6277], ["N", 0.0199, 0.5164, 0.6354], ["Mg", 0.8166, 0.4909, 0.6443], ["Al", 0.1917, 0.333, 0.6947], ["Mg", 0.6422, 0.9817, 0.7513], ["O", 0.0019, 0.0002, 0.9579], ["Mg", 0.3454, 0.0663, 0.7543], ["N", 0.5068, 0.5206, 0.9569], ["Mg", 0.1809, 0.1747, 0.6404], ["N", 0.438, 0.1362, 0.8574], ["N", 0.0275, 0.4289, 0.7529], ["O", 0.5235, 0.5085, 0.6258], ["N", 0.1429, 0.1682, 0.7148], ["Al", 0.6679, 0.1387, 0.6404], ["O", 0.9501, 0.8903, 0.7364], ["O", 0.8402, 0.6507, 0.8331], ["Al", 0.009, 0.3329, 0.6435], ["O", 0.2894, 0.641, 0.7894], ["Al", 0.5629, 0.3092, 0.8363], ["O", 0.9118, 0.9126, 0.7993], ["Al", 0.9226, 0.4984, 0.737], ["Mg", 0.6741, 0.8137, 0.6992], ["Mg", 0.3152, 0.7549, 0.8267], ["O", 0.2986, 0.5796, 0.85], ["Al", 0.9947, 0.1601, 0.9464], ["O", 0.1718, 0.8257, 0.6264], ["Al", 0.1643, 0.9907, 0.9471], ["Mg", 0.3069, 0.2985, 0.7423], ["N", 0.4897, 0.3114, 0.7314], ["N", 0.3164, 0.4867, 0.7156], ["Mg", 0.6601, 0.8456, 0.8817], ["N", 0.982, 0.6352, 0.7081], ["O", 0.2318, 0.2094, 0.8831], ["O", 0.989, 0.5013, 0.8198], ["O", 0.4995, 0.9404, 0.8248]]}, "structure_after_r2scan": {"lattice_angstrom": [[9.567, 5.524, 0.0], [-9.567, 5.524, 0.0], [0.0, 0.0, 47.743]], "sites_fractional": [["Ga", 0.0054, 0.5036, 0.5922], ["Ga", 0.1673, 0.8324, 0.5867], ["Ga", 0.0014, 0.0043, 0.5878], ["Ga", 0.1664, 0.3356, 0.5887], ["Ga", 0.3359, 0.6641, 0.5871], ["Ga", 0.3352, 0.1656, 0.5871], ["Ga", 0.5023, 0.4984, 0.5857], ["Ga", 0.6689, 0.8339, 0.5857], ["Ga", 0.5006, 0.9986, 0.5858], ["Ga", 0.6667, 0.3246, 0.5911], ["Ga", 0.8325, 0.6675, 0.588], ["Ga", 0.8393, 0.1719, 0.5887], ["N", 0.1656, 0.6654, 0.5745], ["N", 0.3329, 0.9984, 0.5738], ["N", 0.1686, 0.1673, 0.5743], ["N", 0.3362, 0.4975, 0.5733], ["N", 0.5027, 0.8334, 0.5733], ["N", 0.5041, 0.3315, 0.5747], ["N", 0.6691, 0.6667, 0.5737], ["N", 0.8357, 0.0022, 0.5742], ["N", 0.6689, 0.1651, 0.5739], ["N", 0.835, 0.5, 0.5773], ["N", 0.9995, 0.834, 0.5753], ["N", 0.0019, 0.3401, 0.5745], ["Ga", 0.1655, 0.6651, 0.5337], ["Ga", 0.3333, 0.9999, 0.533], ["Ga", 0.167, 0.1674, 0.5336], ["Ga", 0.333, 0.4991, 0.5331], ["Ga", 0.5001, 0.8333, 0.5329], ["Ga", 0.5012, 0.3328, 0.5336], ["Ga", 0.6671, 0.6666, 0.5328], ["Ga", 0.834, 0.0013, 0.5334], ["Ga", 0.6677, 0.1672, 0.5335], ["Ga", 0.8341, 0.4992, 0.5349], ["Ga", 0.9997, 0.8336, 0.5336], ["Ga", 0.0004, 0.335, 0.534], ["N", 0.0, 0.5, 0.5199], ["N", 0.1667, 0.8333, 0.5199], ["N", 0.0, 0.0, 0.5199], ["N", 0.1667, 0.3333, 0.5199], ["N", 0.3333, 0.6667, 0.5199], ["N", 0.3333, 0.1667, 0.5199], ["N", 0.5, 0.5, 0.5199], ["N", 0.6667, 0.8333, 0.5199], ["N", 0.5, 0.0, 0.5199], ["N", 0.6667, 0.3333, 0.5199], ["N", 0.8333, 0.6667, 0.5199], ["N", 0.8333, 0.1667, 0.5199], ["Ga", 0.0, 0.5, 0.4789], ["Ga", 0.1667, 0.8333, 0.4789], ["Ga", 0.0, 0.0, 0.4789], ["Ga", 0.1667, 0.3333, 0.4789], ["Ga", 0.3333, 0.6667, 0.4789], ["Ga", 0.3333, 0.1667, 0.4789], ["Ga", 0.5, 0.5, 0.4789], ["Ga", 0.6667, 0.8333, 0.4789], ["Ga", 0.5, 0.0, 0.4789], ["Ga", 0.6667, 0.3333, 0.4789], ["Ga", 0.8333, 0.6667, 0.4789], ["Ga", 0.8333, 0.1667, 0.4789], ["N", 0.1667, 0.6667, 0.4655], ["N", 0.3333, 1.0, 0.4655], ["N", 0.1667, 0.1667, 0.4655], ["N", 0.3333, 0.5, 0.4655], ["N", 0.5, 0.8333, 0.4655], ["N", 0.5, 0.3333, 0.4655], ["N", 0.6667, 0.6667, 0.4655], ["N", 0.8333, 1.0, 0.4655], ["N", 0.6667, 0.1667, 0.4655], ["N", 0.8333, 0.5, 0.4655], ["N", 0.0, 0.8333, 0.4655], ["N", 1.0, 0.3333, 0.4655], ["Ga", 0.1667, 0.6667, 0.4245], ["Ga", 0.3333, 1.0, 0.4245], ["Ga", 0.1667, 0.1667, 0.4245], ["Ga", 0.3333, 0.5, 0.4245], ["Ga", 0.5, 0.8333, 0.4245], ["Ga", 0.5, 0.3333, 0.4245], ["Ga", 0.6667, 0.6667, 0.4245], ["Ga", 0.8333, 1.0, 0.4245], ["Ga", 0.6667, 0.1667, 0.4245], ["Ga", 0.8333, 0.5, 0.4245], ["Ga", 0.0, 0.8333, 0.4245], ["Ga", 1.0, 0.3333, 0.4245], ["N", 0.0, 0.5, 0.4111], ["N", 0.1667, 0.8333, 0.4111], ["N", 0.0, 0.0, 0.4111], ["N", 0.1667, 0.3333, 0.4111], ["N", 0.3333, 0.6667, 0.4111], ["N", 0.3333, 0.1667, 0.4111], ["N", 0.5, 0.5, 0.4111], ["N", 0.6667, 0.8333, 0.4111], ["N", 0.5, 0.0, 0.4111], ["N", 0.6667, 0.3333, 0.4111], ["N", 0.8333, 0.6667, 0.4111], ["N", 0.8333, 0.1667, 0.4111], ["Ga", 0.0, 0.5, 0.3701], ["Ga", 0.1667, 0.8333, 0.3701], ["Ga", 0.0, 0.0, 0.3701], ["Ga", 0.1667, 0.3333, 0.3701], ["Ga", 0.3333, 0.6667, 0.3701], ["Ga", 0.3333, 0.1667, 0.3701], ["Ga", 0.5, 0.5, 0.3701], ["Ga", 0.6667, 0.8333, 0.3701], ["Ga", 0.5, 0.0, 0.3701], ["Ga", 0.6667, 0.3333, 0.3701], ["Ga", 0.8333, 0.6667, 0.3701], ["Ga", 0.8333, 0.1667, 0.3701], ["N", 0.1667, 0.6667, 0.3567], ["N", 0.3333, 1.0, 0.3567], ["N", 0.1667, 0.1667, 0.3567], ["N", 0.3333, 0.5, 0.3567], ["N", 0.5, 0.8333, 0.3567], ["N", 0.5, 0.3333, 0.3567], ["N", 0.6667, 0.6667, 0.3567], ["N", 0.8333, 1.0, 0.3567], ["N", 0.6667, 0.1667, 0.3567], ["N", 0.8333, 0.5, 0.3567], ["N", 0.0, 0.8333, 0.3567], ["N", 1.0, 0.3333, 0.3567], ["H", 0.3333, 1.0, 0.3353], ["H", 0.1667, 0.1667, 0.3353], ["H", 0.3333, 0.5, 0.3353], ["H", 0.5, 0.8333, 0.3353], ["H", 0.6667, 0.6667, 0.3353], ["H", 0.6667, 0.1667, 0.3353], ["H", 0.8333, 0.5, 0.3353], ["H", 0.0, 0.8333, 0.3353], ["H", 1.0, 0.3333, 0.3353], ["Ga", 0.9984, 0.4999, 0.0007], ["Ga", 0.1649, 0.8348, 0.0021], ["Ga", 0.9985, 0.0, 0.0008], ["Ga", 0.1614, 0.3305, 0.9992], ["Ga", 0.3349, 0.6666, 0.0012], ["Ga", 0.3298, 0.1704, 0.9981], ["Ga", 0.4994, 0.4994, 0.9962], ["Ga", 0.6666, 0.8304, 0.0001], ["Ga", 0.4973, 0.0015, 0.9998], ["Ga", 0.6688, 0.3367, 0.0003], ["Ga", 0.8329, 0.6684, 0.0005], ["Ga", 0.8286, 0.1619, 0.9985], ["N", 0.1682, 0.668, 0.0133], ["N", 0.3327, 0.0021, 0.0133], ["N", 0.1622, 0.1666, 0.0134], ["N", 0.3303, 0.4971, 0.0123], ["N", 0.5012, 0.8352, 0.0128], ["N", 0.4968, 0.335, 0.0131], ["N", 0.6642, 0.6649, 0.0132], ["N", 0.8316, 0.9965, 0.0132], ["N", 0.6645, 0.1632, 0.0136], ["N", 0.8373, 0.506, 0.0145], ["N", 0.9992, 0.8359, 0.0139], ["N", 0.9961, 0.3312, 0.0131], ["Ga", 0.1666, 0.6664, 0.0545], ["Ga", 0.3343, 0.0015, 0.0542], ["Ga", 0.1668, 0.1671, 0.0542], ["Ga", 0.3335, 0.4987, 0.0537], ["Ga", 0.5007, 0.8345, 0.0543], ["Ga", 0.4993, 0.334, 0.0535], ["Ga", 0.6656, 0.6655, 0.054], ["Ga", 0.8331, 0.9999, 0.0543], ["Ga", 0.6666, 0.1663, 0.0541], ["Ga", 0.8336, 0.5007, 0.0547], ["Ga", 0.9993, 0.8335, 0.0548], ["Ga", 0.9994, 0.3327, 0.054], ["N", 0.0, 0.5, 0.0678], ["N", 0.1667, 0.8333, 0.0678], ["N", 0.0, 0.0, 0.0678], ["N", 0.1667, 0.3333, 0.0678], ["N", 0.3333, 0.6667, 0.0678], ["N", 0.3333, 0.1667, 0.0678], ["N", 0.5, 0.5, 0.0678], ["N", 0.6667, 0.8333, 0.0678], ["N", 0.5, 0.0, 0.0678], ["N", 0.6667, 0.3333, 0.0678], ["N", 0.8333, 0.6667, 0.0678], ["N", 0.8333, 0.1667, 0.0678], ["Ga", 0.0, 0.5, 0.1088], ["Ga", 0.1667, 0.8333, 0.1088], ["Ga", 0.0, 0.0, 0.1088], ["Ga", 0.1667, 0.3333, 0.1088], ["Ga", 0.3333, 0.6667, 0.1088], ["Ga", 0.3333, 0.1667, 0.1088], ["Ga", 0.5, 0.5, 0.1088], ["Ga", 0.6667, 0.8333, 0.1088], ["Ga", 0.5, 0.0, 0.1088], ["Ga", 0.6667, 0.3333, 0.1088], ["Ga", 0.8333, 0.6667, 0.1088], ["Ga", 0.8333, 0.1667, 0.1088], ["N", 0.1667, 0.6667, 0.1222], ["N", 0.3333, 1.0, 0.1222], ["N", 0.1667, 0.1667, 0.1222], ["N", 0.3333, 0.5, 0.1222], ["N", 0.5, 0.8333, 0.1222], ["N", 0.5, 0.3333, 0.1222], ["N", 0.6667, 0.6667, 0.1222], ["N", 0.8333, 1.0, 0.1222], ["N", 0.6667, 0.1667, 0.1222], ["N", 0.8333, 0.5, 0.1222], ["N", 0.0, 0.8333, 0.1222], ["N", 1.0, 0.3333, 0.1222], ["Ga", 0.1667, 0.6667, 0.1632], ["Ga", 0.3333, 1.0, 0.1632], ["Ga", 0.1667, 0.1667, 0.1632], ["Ga", 0.3333, 0.5, 0.1632], ["Ga", 0.5, 0.8333, 0.1632], ["Ga", 0.5, 0.3333, 0.1632], ["Ga", 0.6667, 0.6667, 0.1632], ["Ga", 0.8333, 1.0, 0.1632], ["Ga", 0.6667, 0.1667, 0.1632], ["Ga", 0.8333, 0.5, 0.1632], ["Ga", 0.0, 0.8333, 0.1632], ["Ga", 1.0, 0.3333, 0.1632], ["N", 0.0, 0.5, 0.1766], ["N", 0.1667, 0.8333, 0.1766], ["N", 0.0, 0.0, 0.1766], ["N", 0.1667, 0.3333, 0.1766], ["N", 0.3333, 0.6667, 0.1766], ["N", 0.3333, 0.1667, 0.1766], ["N", 0.5, 0.5, 0.1766], ["N", 0.6667, 0.8333, 0.1766], ["N", 0.5, 0.0, 0.1766], ["N", 0.6667, 0.3333, 0.1766], ["N", 0.8333, 0.6667, 0.1766], ["N", 0.8333, 0.1667, 0.1766], ["Ga", 0.0, 0.5, 0.2176], ["Ga", 0.1667, 0.8333, 0.2176], ["Ga", 0.0, 0.0, 0.2176], ["Ga", 0.1667, 0.3333, 0.2176], ["Ga", 0.3333, 0.6667, 0.2176], ["Ga", 0.3333, 0.1667, 0.2176], ["Ga", 0.5, 0.5, 0.2176], ["Ga", 0.6667, 0.8333, 0.2176], ["Ga", 0.5, 0.0, 0.2176], ["Ga", 0.6667, 0.3333, 0.2176], ["Ga", 0.8333, 0.6667, 0.2176], ["Ga", 0.8333, 0.1667, 0.2176], ["N", 0.1667, 0.6667, 0.231], ["N", 0.3333, 1.0, 0.231], ["N", 0.1667, 0.1667, 0.231], ["N", 0.3333, 0.5, 0.231], ["N", 0.5, 0.8333, 0.231], ["N", 0.5, 0.3333, 0.231], ["N", 0.6667, 0.6667, 0.231], ["N", 0.8333, 1.0, 0.231], ["N", 0.6667, 0.1667, 0.231], ["N", 0.8333, 0.5, 0.231], ["N", 0.0, 0.8333, 0.231], ["N", 1.0, 0.3333, 0.231], ["H", 0.3333, 1.0, 0.2524], ["H", 0.1667, 0.1667, 0.2524], ["H", 0.3333, 0.5, 0.2524], ["H", 0.5, 0.8333, 0.2524], ["H", 0.6667, 0.6667, 0.2524], ["H", 0.6667, 0.1667, 0.2524], ["H", 0.8333, 0.5, 0.2524], ["H", 0.0, 0.8333, 0.2524], ["H", 1.0, 0.3333, 0.2524], ["O", 0.2825, 0.4848, 0.9125], ["Al", 0.2978, 0.2056, 0.8527], ["Mg", 0.8493, 0.1957, 0.8864], ["N", 0.8742, 0.0961, 0.7507], ["O", 0.5255, 0.0826, 0.7631], ["O", 0.1572, 0.9752, 0.6748], ["Mg", 0.9737, 0.117, 0.8219], ["Mg", 0.3561, 0.3495, 0.9351], ["O", 0.1185, 0.0822, 0.8427], ["O", 0.6525, 0.0064, 0.6666], ["Mg", 0.7647, 0.767, 0.8182], ["O", 0.3542, 0.8483, 0.8733], ["O", 0.8413, 0.3346, 0.9084], ["Mg", 0.9237, 0.2606, 0.7224], ["Mg", 0.9383, 0.2578, 0.7804], ["Mg", 0.6153, 0.2857, 0.7569], ["Mg", 0.8029, 0.6558, 0.6984], ["Mg", 0.0864, 0.5964, 0.7839], ["Mg", 0.5873, 0.1245, 0.802], ["O", 0.0227, 0.6739, 0.8694], ["Mg", 0.314, 0.1614, 0.6964], ["O", 0.1528, 0.8365, 0.9626], ["O", 0.1638, 0.6621, 0.9161], ["O", 0.818, 0.5688, 0.9119], ["Mg", 0.2366, 0.5117, 0.7528], ["Mg", 0.8397, 0.3283, 0.9483], ["O", 0.5452, 0.8691, 0.7185], ["Mg", 0.3541, 0.1364, 0.8987], ["Mg", 0.2819, 0.3169, 0.7995], ["O", 0.7681, 0.3381, 0.7265], ["O", 0.6682, 0.6513, 0.7848], ["O", 0.847, 0.8519, 0.6767], ["Mg", 0.3874, 0.6939, 0.6995], ["O", 0.3794, 0.4703, 0.7708], ["Mg", 0.0027, 0.8498, 0.645], ["O", 0.4717, 0.1387, 0.681], ["Mg", 0.5694, 0.5307, 0.7519], ["Al", 0.4914, 0.0109, 0.8617], ["O", 0.51, 0.2976, 0.9155], ["Mg", 0.4766, 0.6732, 0.7839], ["O", 0.7119, 0.3859, 0.8577], ["Mg", 0.1101, 0.9728, 0.8076], ["Mg", 0.0442, 0.5233, 0.6838], ["O", 0.8362, 0.8493, 0.8948], ["Mg", 0.9875, 0.5033, 0.8903], ["Mg", 0.0257, 0.7798, 0.7442], ["O", 0.0013, 0.0068, 0.6272], ["N", 0.8432, 0.1774, 0.6283], ["Mg", 0.8301, 0.8297, 0.9391], ["Mg", 0.6482, 0.9879, 0.9447], ["O", 0.659, 0.8248, 0.9595], ["Mg", 0.5054, 0.8296, 0.6434], ["Mg", 0.9877, 0.6552, 0.9423], ["O", 0.918, 0.6081, 0.7668], ["O", 0.6649, 0.4926, 0.6743], ["Mg", 0.1811, 0.814, 0.8893], ["Mg", 0.1778, 0.5096, 0.9433], ["N", 0.6612, 0.3034, 0.6308], ["Mg", 0.3057, 0.8188, 0.9448], ["Mg", 0.1505, 0.329, 0.8907], ["Mg", 0.0139, 0.9828, 0.6996], ["O", 0.6597, 0.6626, 0.7215], ["Mg", 0.5038, 0.1904, 0.9494], ["O", 0.6307, 0.7922, 0.8411], ["O", 0.3298, 0.327, 0.6719], ["Al", 0.0029, 0.669, 0.8334], ["Al", 0.6539, 0.6648, 0.6425], ["N", 0.3395, 0.667, 0.6255], ["N", 0.4166, 0.3726, 0.8343], ["Mg", 0.3327, 0.9983, 0.6467], ["O", 0.9878, 0.1542, 0.9084], ["O", 0.8193, 0.6734, 0.6294], ["O", 0.1413, 0.3167, 0.9591], ["N", 0.2049, 0.1294, 0.7748], ["N", 0.6828, 0.3443, 0.9625], ["O", 0.5195, 0.7598, 0.9116], ["Mg", 0.3425, 0.4979, 0.6409], ["O", 0.5021, 0.0003, 0.6251], ["Mg", 0.8504, 0.6844, 0.8792], ["O", 0.1418, 0.8017, 0.8142], ["Mg", 0.0509, 0.0284, 0.8888], ["N", 0.3074, 0.7919, 0.674], ["Mg", 0.7647, 0.5425, 0.796], ["N", 0.1667, 0.9588, 0.91], ["Al", 0.0482, 0.0877, 0.7497], ["O", 0.843, 0.6864, 0.9616], ["O", 0.3351, 0.1594, 0.6262], ["Mg", 0.127, 0.4506, 0.8337], ["Al", 0.4972, 0.6729, 0.9445], ["N", 0.3111, 0.1593, 0.9588], ["O", 0.0208, 0.3615, 0.8677], ["O", 0.6519, 0.0375, 0.8797], ["N", 0.8314, 0.1451, 0.9589], ["O", 0.0108, 0.5048, 0.9615], ["O", 0.1001, 0.306, 0.8071], ["O", 0.6734, 0.8212, 0.6252], ["Mg", 0.6904, 0.3687, 0.8976], ["O", 0.5405, 0.6743, 0.67], ["Al", 0.657, 0.9466, 0.8189], ["Mg", 0.6208, 0.3222, 0.6997], ["O", 0.4829, 0.9922, 0.9583], ["Mg", 0.6775, 0.5057, 0.9449], ["Mg", 0.4979, 0.9779, 0.6921], ["Mg", 0.4985, 0.327, 0.6449], ["Al", 0.2056, 0.6943, 0.6403], ["Mg", 0.4954, 0.5019, 0.6972], ["O", 0.2201, 0.8985, 0.7343], ["Mg", 0.8007, 0.8766, 0.7662], ["Mg", 0.1746, 0.8232, 0.6974], ["N", 0.6499, 0.331, 0.8016], ["Mg", 0.814, 0.3357, 0.83], ["N", 0.789, 0.1372, 0.8173], ["N", 0.0256, 0.331, 0.683], ["O", 0.6247, 0.8713, 0.7843], ["Mg", 0.8239, 0.9951, 0.6448], ["O", 0.3475, 0.6763, 0.9611], ["Mg", 0.3312, 0.6651, 0.8908], ["Mg", 0.4564, 0.5648, 0.8447], ["N", 0.1605, 0.3354, 0.6275], ["N", 0.0186, 0.5197, 0.6371], ["Mg", 0.8111, 0.494, 0.643], ["Al", 0.1905, 0.34, 0.6957], ["Mg", 0.6366, 0.9924, 0.7515], ["O", 0.0028, 0.0028, 0.9579], ["Mg", 0.3301, 0.0487, 0.7583], ["N", 0.5053, 0.5213, 0.9565], ["Mg", 0.1793, 0.1753, 0.641], ["N", 0.4318, 0.1427, 0.8563], ["N", 0.0273, 0.4346, 0.7533], ["O", 0.519, 0.5072, 0.6255], ["N", 0.149, 0.1785, 0.7167], ["Al", 0.6674, 0.1409, 0.6398], ["O", 0.9537, 0.9033, 0.7388], ["O", 0.84, 0.6603, 0.8326], ["Al", 0.0065, 0.3306, 0.6434], ["O", 0.2896, 0.6574, 0.7886], ["Al", 0.557, 0.32, 0.8366], ["O", 0.9129, 0.9339, 0.8023], ["Al", 0.919, 0.5001, 0.7375], ["Mg", 0.675, 0.8219, 0.6989], ["Mg", 0.3147, 0.7705, 0.8258], ["O", 0.3058, 0.6017, 0.8492], ["Al", 0.9922, 0.1598, 0.9459], ["O", 0.1649, 0.8266, 0.6266], ["Al", 0.1655, 0.9953, 0.9468], ["Mg", 0.3136, 0.3039, 0.7442], ["N", 0.4985, 0.3381, 0.73], ["N", 0.3147, 0.5015, 0.7141], ["Mg", 0.6646, 0.861, 0.8826], ["N", 0.9773, 0.6364, 0.7079], ["O", 0.2493, 0.2281, 0.8869], ["O", 0.993, 0.5136, 0.8202], ["O", 0.4999, 0.952, 0.826]]}, "definitions": "The barrier for holes is the channel's valence edge less the insulator's, and that for electrons is the insulator's conduction edge less the channel's. By our own rule, the glass's valence edge passes over one filled level for every 20 anions, which in oxides usually puts it 0.2 to 0.7 eV under the highest, and with nitrogen can put it further. Its conduction edge passes over up to as many empty levels that are spread over fewer than ten atoms.", "run_times": ["r²SCAN and HSE06 on the channel's crystal (4 atoms): 11 s on 16 vCPUs (Intel Xeon).", "melt, quench and vibrations of the glass with PET-MAD, 6 runs (137 atoms): 3,003 to 3,242 s each on 4 vCPUs (AMD EPYC).", "r²SCAN relaxation of the glass in the DFT code, 6 runs (137 atoms): 147 to 644 s each on 16 vCPUs (Intel Xeon).", "levels of the glass in the DFT code, once with HSE06 and twice with dielectric-dependent PBE0, 6 runs (137 atoms): 400 to 563 s each on 16 vCPUs (Intel Xeon).", "melt and quench of the insulator on the channel with PET-MAD, 10 runs (321 atoms): 620 to 3,644 s each on 16 vCPUs (AMD EPYC, Intel Xeon).", "r²SCAN relaxation of the stack in the DFT code, 10 runs (411 atoms): 409 to 1,240 s each on 16 vCPUs (Intel Xeon)."]}